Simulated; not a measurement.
{"formula": "InZr2(PO4)3", "space_group": "R-3c", "property": "lattice thermal conductivity", "of": {"temperature_K": 300}, "method": {"name": "the phonons' Boltzmann equation with three-phonon, four-phonon and isotope scattering, and wave-like tunnelling between branches, on forces from r²SCAN", "program": "The DFT code, phono3py 4.13 and FourPhonon 1.3, with our own scripts for the force constants", "known_error": "In our tests near 300 K, some in PBEsol, crystals that were too anharmonic for this method or had imaginary modes came out at 0.3 to 4 times the measured value."}, "notes": ["The crystal is taken as perfectly ordered, and any mixing of its elements on one kind of site, as in a solid solution, would usually lower the conductivity, and greatly if their masses differ widely.", "Wavevectors q are in the reciprocal axes of the conventional cell.", "The remaining notes are on the crystal's structure and ground state.", "The gap in r²SCAN is typically 20 to 30% too narrow, by our tests."], "caution": "Some of these results are doubtful; see the notes after them.", "structure": {"cell": {"a": 8.738, "c": 24.357}, "sites": [["In", "6b", 0, 0, 0], ["Zr", "12c", 0, 0, 0.1506], ["P", "18e", 0.2858, 0, 0.25], ["O", "36f", 0.0261, 0.2005, 0.9019], ["O", "36f", 0.0491, 0.2122, 0.2002]], "relaxed_in": "r²SCAN", "starting_structure": "a guess, made by putting other elements into another crystal's structure, and relaxing or resizing it with learned potentials"}, "values": {"conductivity_W_per_m_K": null}, "ground_state": {"method": "r²SCAN", "program": "dft", "energy_above_hull_meV_per_atom": 0, "magnetic_order": "none"}, "notes_on_the_results": {"notes": ["The conductivity isn't settled, since the calculation gives its phonons a mean width of 8.1% of their frequencies, which is too wide for the method, whose limit is 8%. That width may be the method's error, since the crystal has stiff bonds, with phonons up to 1217 cm⁻¹, and where such bonds swing, as in a molecular ion, this method can overstate four-phonon scattering. Without four-phonon scattering, whose calculated rates are unsure once they are so high, the mean width would be 3.8%. The fitted force constants give no imaginary phonon.", "The solution itself came to 1.13 W/(m K), as a mean over directions. That and the figures below may be far off, and count as no values. In our tests, crystals that were too anharmonic mostly came out at 0.4 to 0.9 times their measured conductivities, but CuI at 4 times. The force constants were fitted to the forces in 40 randomly displaced supercells, with Born charges found by perturbation theory with r²SCAN.", "By direction, the solution came to 1.10 W/(m K) in the plane of a and b, and 1.17 along c.", "The heat capacity is 1.88 MJ/(m³ K). In displacements as large as classical thermal motion's, the cubic forces are 13% of the harmonic ones. The strongest bonds set that figure, which says little of a loosely held atom. Over all the modes, most of which carry little heat, the phonons' widths are on average 8.1% of their frequencies, and would be 3.8% without four-phonon scattering. Four-phonon collisions make 32% of the scattering of those that carry the heat.", "Half of the heat is carried by phonons below 160 cm⁻¹, and nine tenths below 351, in a spectrum that reaches 1217 and whose widest gap runs from 644 to 1001. Half is carried by free paths of over 1.1 nm, in modes that hold 8.5% of the heat capacity. Half is carried by phonons that are faster than 2.0 km/s, and half by those that live longer than 0.57 ps. These medians follow whichever modes still carry the heat, so more scattering can raise them.", "By frequency, in steps of 50 cm⁻¹ from zero, the shares of the heat are 12, 17, 17, 19, 16, 2, 6 and 6%, with 5% above 400. By branch, counted from the lowest at each wavevector, the first 6 carry 3, 1, 0, 0, 1 and 4%, and the other 102 together 91%.", "These are the 8 modes with the largest shares of the heat on this mesh of 225 wavevectors, each with its number of equivalent wavevectors, its frequency, speed and lifetime, and their joint share: branch 1 at q = (1/5, 0, 0), ×6, 25 cm⁻¹, 1.7 km/s, 6.9 ps, 1.7%; branch 7 at q = (0, 1/5, 2/3), ×6, 49 cm⁻¹, 3.5 km/s, 2.6 ps, 1.7%; branch 29 at q = (0, 1/5, 1/3), ×6, 180 cm⁻¹, 4.9 km/s, 0.82 ps, 0.9%; branch 6 at q = (1/5, 0, 2/3), ×6, 45 cm⁻¹, 2.6 km/s, 2.1 ps, 0.8%; branch 6 at q = (1/5, 0, 1/3), ×6, 42 cm⁻¹, 2.4 km/s, 1.8 ps, 0.8%; branch 12 at q = (0, 1/5, 1/3), ×6, 81 cm⁻¹, 4.9 km/s, 0.43 ps, 0.8%; branch 34 at q = (2/5, 1/5, 1/3), ×12, 201 cm⁻¹, 3.7 km/s, 0.59 ps, 0.7%; branch 6 at q = (0, 1/5, 2/3), ×6, 47 cm⁻¹, 2.6 km/s, 1.8 ps, 0.7%. The modes nearest Γ also stand for the longer waves that the mesh misses, so their shares, and those of the lowest frequencies, depend on the mesh. The four-phonon rates are sampled at random, so the lifetime and share of a mode that is scattered mostly that way can be far off.", "It would be 32% higher without four-phonon scattering, the same with one isotope of each element, and 1% higher by relaxation times. Tunnelling between modes gives 57% of it, or 0.64 W/(m K), which is left out of the shares of the heat above. In grains of 100 nm, whose walls scatter every phonon, it is 1.12 W/(m K), or 99% as much. That includes 0.64 W/(m K) of tunnelling, which was calculated again with the walls' scattering added to the modes' widths. Of the heat in those grains, tunnelling aside, half is carried below 161 cm⁻¹ and nine tenths below 352, and the lowest three branches carry 4%. With tunnelling, the conductivity within such a grain is 1.10 W/(m K) along a, 1.10 along b and 1.16 along c. Tunnelling isn't calculated again for the mean values without four-phonon scattering and with one isotope of each element, but is held at 0.64 W/(m K).", "By the fitted force constants, the lowest optical mode at Γ is 32 cm⁻¹, moving the atoms mostly perpendicular to c, with 95% of its kinetic energy on In; and the lowest mode of the waves that double the cell, at q = (0, 1/2, 1), is 27 cm⁻¹, moving the atoms mostly perpendicular to c, with 95% of its kinetic energy on In. Under 40 cm⁻¹ the fit can be off by tens of cm⁻¹, and can hide a weak instability. A mode can be low because its atoms are heavy, so these shares needn't show which atom is held most loosely.", "At 300 K its phonons are strongly damped. Heat then also shifts their frequencies, which is left out, and can change the value by a third or more. The widths and the four-phonon share may be too high, and the conductivity too low, since the crystal has stiff bonds, with phonons up to 1217 cm⁻¹, and where such bonds swing, as in a molecular ion, this method can overstate four-phonon scattering.", "A separate calculation of its harmonic spectrum, by frozen waves, found no imaginary mode at its own wavevectors."]}, "run_times": {"this_property": ["Drawing of randomly displaced supercells: 3 s on 4 vCPUs (AMD EPYC).", "r²SCAN single point, 44 runs: from 11 s (108 atoms, 2 k-points) to 43 s (180 atoms, 4 k-points) on 16 vCPUs (AMD EPYC), summing to 15 min.", "r²SCAN DFPT permittivity and Born charges with their ground state (36 atoms, 25 k-points, further k-points of its own for the field's response): 23 s on 16 vCPUs (AMD EPYC).", "phono3py and FourPhonon, phonon Boltzmann transport with three-phonon scattering and randomly sampled four-phonon processes, after a fit of force constants to given forces (36 atoms, 225 three-phonon q-points): 13 min on 16 vCPUs (AMD EPYC).", "Together these used 7.5 vCPU-hours."]}}